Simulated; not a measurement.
{"formula": "MgHgCd2S4", "space_group": "I-42m", "property": "surface energy and band edges", "of": {"face": "(0 0 1)", "termination": "half a plane of Cd, with 2 S at 1.48 Å beneath it as cut"}, "method": {"name": "r²SCAN+rVV10 on a slab, with HSE06 for the band edges that are marked so", "program": "dft", "known_error": "In our tests on ten faces, ionisation energies were on average 0.4 eV off in HSE06 and 0.8 in r²SCAN, and up to 1.1 and 1.7 too low (MgO), and seven faces' affinities 0.3 and 0.4 eV off on average, and up to 0.9 and 1.2; the surface energy is untested."}, "notes": ["The cut leaves half of one plane on each side, and a face that ends in a whole plane can have very different values.", "The cut breaks 11.9 Cd–S (2.53 Å) bonds per nm², for the two new faces together.", "The slab is bare and stoichiometric. A learned potential (PET-OMat) chose its cut and starting positions, from which r²SCAN+rVV10 relaxed it, with its middle held. A reconstruction may have been missed.", "The values leave out spin–orbit coupling.", "The remaining notes are on the crystal's structure and ground state.", "The gap in r²SCAN+rVV10 is typically 20 to 30% too narrow, by our tests."], "caution": "Some of these results are doubtful; see the notes after them.", "structure": {"cell": {"a": 5.8, "c": 11.644}, "sites": [["Mg", "2a", 0, 0, 0], ["Hg", "2b", 0, 0, 0.5], ["Cd", "4d", 0, 0.5, 0.25], ["S", "8i", 0.2409, 0.2409, 0.1227]], "relaxed_in": "r²SCAN+rVV10", "starting_structure": "a calculated one from the Alexandria database", "slab": {"atoms": 32, "thickness_A": 23.3, "surface_cell": {"a": 5.8, "b": 5.8, "gamma": 90.0}}}, "values": {"surface_energy_J_per_m2": 0.75, "ionisation_energy_eV": 5.91, "electron_affinity_eV": 4.32, "ionisation_energy_hse06_eV": 6.25, "electron_affinity_hse06_eV": 4.03, "gap_at_face_eV": 1.6, "tensile_surface_stress_averaged_over_directions_N_per_m": -0.1, "outer_atoms_move_out_from_slab_middle_A": {"Cd": -1.2}}, "ground_state": {"method": "r²SCAN+rVV10", "program": "dft", "energy_above_hull_meV_per_atom": 29, "magnetic_order": "none"}, "notes_on_the_results": {"notes": ["Relaxing moves Cd atoms by up to 1.2 Å, so the values are of a face that has rearranged, and may no longer end as it was cut."]}, "run_times": {"this_property": ["The learned potential PET-OMat, first guess at the structure, which DFT may not use (8 atoms): 9 s on 4 vCPUs (AMD EPYC).", "The learned potential PET-OMat, screening and relaxations of candidate slabs, 4 runs (at most 128 atoms): from 31 s (1 face) to 3.9 min (13 faces) on 16 vCPUs (AMD EPYC), summing to 6.7 min.", "r²SCAN+rVV10 single point, 6 runs (cell with vacuum): from 18 s (40 atoms, 9 k-points) to 49 s (64 atoms, 15 k-points) on 16 vCPUs (AMD EPYC), summing to 2.8 min.", "r²SCAN+rVV10 single point, 8 runs: from 10 s (8 atoms, 54 k-points) to 52 s (16 atoms, 105 k-points) on 4 vCPUs (AMD EPYC), summing to 3.6 min.", "r²SCAN+rVV10 relaxation in a fixed cell, 6 runs (cell with vacuum): from 12 s (24 atoms, 9 k-points, 4 steps) to 60 s (64 atoms, 6 k-points, 6 steps) on 16 vCPUs, summing to 3.2 min.", "r²SCAN+rVV10 single point with band energies, 3 runs (cell with vacuum): from 38 s (40 atoms, 9 k-points, bands at 13 k-points) to 2.2 min (64 atoms, 15 k-points, bands at 18 k-points) on 16 vCPUs (AMD EPYC), summing to 3.5 min.", "r²SCAN+rVV10 single point with band energies, 2 runs (8 atoms, bands at 1 k-point): 6 s (32 k-points) and 8 s (75 k-points) on 4 vCPUs (AMD EPYC).", "HSE06 single point (8 atoms, 75 k-points): 11 s on 16 vCPUs (AMD EPYC).", "HSE06 single point, 2 runs (24 atoms, cell with vacuum): 2.5 min (4 k-points) and 4.0 min (9 k-points) on 16 vCPUs (AMD EPYC).", "HSE06 single point (48 atoms, 6 k-points, cell with vacuum): 29 min on 32 vCPUs (AMD EPYC).", "Together these used 22 vCPU-hours.", "These runs were for 3 cuts of its faces together."]}}